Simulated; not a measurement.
{"subject": "Segregation of F to the coincidence interface of Rh(111) with Si-terminated 3C-SiC(111)", "series": ["Guests at the coincidence interface of Rh(111) with Si-terminated 3C-SiC(111), in which the guest changes", "F at the interfaces of Rh (fcc), in which the other material or the faces that meet changes"], "method": "Plane-wave PAW r²SCAN, at a cutoff of 570 eV, with no spin–orbit coupling, zero-point energy or entropy. The periodic cell has 156 sites and one guest for every 0.75 nm² of the interface, 9.3 Å from its images. Its size is fixed, and its second interface, whose atoms are held, is 15.2 Å away across the Rh. The learned potential PET-MAD proposed forms at the interface from 49 starts. r²SCAN relaxed 6 of those forms, mostly the likeliest to be lowest. The perfect crystal, in a cell of 108 sites, was searched likewise. The starts had the guest both on sites and in holes, and an atom that it replaces goes to the perfect crystal. A guest beside a vacancy wasn't tried, and a large one may lie lower there. Nor was it tried on the sites of the SiC or inside that, where it may lie lower. Relaxations ran to 0.015 eV/Å, looser than the program's default, on 6 k-points with a Gaussian smearing of 0.25 eV. Each energy is a single point on 33 k-points, at a smearing of 0.15 eV, with a search for lower electronic states, extrapolated to no smearing. In those the program solves a few k-points and interpolates to the rest, which isn't its default, and the search's trials take a coarser mesh. The other cells' meshes are about as dense. The other methods are such single points on r²SCAN's lowest structures, scaled to their own volume of Rh: PBEsol (510 eV, lengths × 0.9943) and RPBE (510 eV, lengths × 1.0142). Neighbours are an element's atoms up to 1.25 times as far as its nearest. A segregation energy is a form's energy less that of the guest's lowest form in the perfect crystal, so a negative one means that the interface binds it. Whether the guest would dissolve or precipitate isn't tested.", "known_errors": "In our tests on 6 cases at interfaces, twice the area moved the lowest segregation energy by 0.04 eV on average (8% of the mean size, and at most 0.11 eV), and the change in the work of separation by 0.07 eV on average (8% of the mean size, and at most 0.18 eV). Harder searches on other potentials found a form over 0.05 eV lower, in the bulk or at the interface, in none of 20 random cases, and on the faces in 4 of 20. None of those tests had a compound wire or SiO2. ", "lab_check": "Too few measurements could be compared to pass or fail our segregation energies at interfaces. Against the only one, a loosely measured enthalpy at Al's interface with Al₂O₃, r²SCAN bound the guest too weakly, by 57% of the measured size.", "clean_interface": {"method": "r²SCAN", "surface_cells_of_wire_and_partner": [4, 3], "angle_between_their_shortest_lattice_vectors_deg": 30.0, "wire_strain_percent": 0, "partner_principal_strains_percent": [0.7, 0.7], "wire_thickness_A": 15.2, "partner_thickness_A": 10.2, "wire_atoms_in_a_full_layer": 12, "wire_atoms_added_at_the_interface": 0, "wires_outer_layers": [{"atoms": 12, "spacing_from_the_partners_first_layer_A": 2.18}], "pairs_across_the_interface": {"Rh-C": {"shortest_A": 2.6, "within_2.62_A": {"pairs_per_nm2": 4.0, "mean_A": 2.6}}, "Rh-Si": {"shortest_A": 2.37, "within_3.04_A": {"pairs_per_nm2": 24.0, "mean_A": 2.56}}}, "work_of_separation_J_m2": 4.39, "work_of_parting_one_layer_within_the_wire_J_m2": 3.78, "found_by": "learned potentials' searches over translations and the number of the wire's atoms, with the lowest forms relaxed in r²SCAN. The orientation and termination were chosen, and the interface was kept sharp."}, "in_the_perfect_crystal": [{"form": "in place of Rh", "r²SCAN": {"site_without_the_guest": {"neighbours": "12 Rh at a mean 2.69 Å", "Voronoi_volume_A3": 13.7}, "guest_off_that_site_A": 0.56, "guest_to_neighbours_A": {"Rh": [2.29, 2.31, 2.31, 2.75, 2.75, 2.76, 2.76, 2.77, 2.77]}, "guest_Voronoi_volume_A3": 13.7, "largest_move_of_the_host_A": 0.06, "guest_Bader_charge_e": -0.68}}, {"form": "interstitial", "r²SCAN": {"nearest_site_of_the_clean_cell_A": 1.64, "guest_to_neighbours_A": {"Rh": [1.99, 1.99, 1.99, 1.99]}, "guest_Voronoi_volume_A3": 11.0, "largest_move_of_the_host_A": 0.34, "guest_Bader_charge_e": -0.65, "above_the_lowest_eV": 1.42}}], "at_the_interface": [{"form": "in place of Rh, 0.3 Å from the plane (the roomiest site)", "such_places_per_nm2": 11.99, "r²SCAN": {"site_without_the_guest": {"neighbours": "1 Si at a mean 2.37 Å and 9 Rh at a mean 2.68 Å", "Voronoi_volume_A3": 14.1}, "guest_off_that_site_A": 0.94, "guest_to_neighbours_A": {"Si": [1.64]}, "guest_Voronoi_volume_A3": 14.6, "largest_move_of_the_host_A": 0.23, "guest_Bader_charge_e": -0.9, "segregation_energy_eV": -2.29}}, {"form": "interstitial, on the plane", "such_places_per_nm2": 11.99, "r²SCAN": {"nearest_site_of_the_clean_cell_A": 1.22, "guest_to_neighbours_A": {"Si": [1.63], "Rh": [2.07, 2.17, 2.31]}, "guest_Voronoi_volume_A3": 11.2, "largest_move_of_the_host_A": 0.5, "guest_Bader_charge_e": -0.88, "segregation_energy_eV": -0.99}}, {"form": "in place of Rh, 0.9 Å from the plane", "such_places_per_nm2": 4.0, "r²SCAN": {"site_without_the_guest": {"neighbours": "1 C at a mean 2.60 Å, 9 Rh at a mean 2.72 Å and 3 Si at a mean 2.76 Å", "Voronoi_volume_A3": 14.1}, "guest_off_that_site_A": 0.74, "guest_to_neighbours_A": {"Rh": [2.11, 2.14], "Si": [2.47, 2.75], "C": [2.67]}, "guest_Voronoi_volume_A3": 14.0, "largest_move_of_the_host_A": 0.11, "guest_Bader_charge_e": -0.68, "segregation_energy_eV": -0.74}}, {"form": "in place of Rh, 2.6 Å from the plane", "such_places_per_nm2": 11.99, "r²SCAN": {"site_without_the_guest": {"neighbours": "12 Rh at a mean 2.69 Å", "Voronoi_volume_A3": 13.8}, "guest_off_that_site_A": 1.14, "guest_to_neighbours_A": {"Rh": [2.11, 2.18, 2.19, 2.58, 2.6]}, "guest_Voronoi_volume_A3": 14.0, "largest_move_of_the_host_A": 0.44, "guest_Bader_charge_e": -0.67, "segregation_energy_eV": -0.55}}, {"form": "in place of Rh, 3.3 Å from the plane (the tightest site)", "such_places_per_nm2": 4.0, "r²SCAN": {"site_without_the_guest": {"neighbours": "12 Rh at a mean 2.68 Å", "Voronoi_volume_A3": 13.6}, "guest_off_that_site_A": 0.52, "guest_to_neighbours_A": {"Rh": [2.28, 2.36, 2.37, 2.61, 2.66, 2.69, 2.74, 2.83]}, "guest_Voronoi_volume_A3": 13.5, "largest_move_of_the_host_A": 0.08, "guest_Bader_charge_e": -0.69, "segregation_energy_eV": -0.41}}], "lowest_form": {"segregation_energy_eV": {"r²SCAN": -2.29, "PBEsol": -2.12, "RPBE": -2.17}, "agreement": "The methods agree on the sign. In r²SCAN, PBEsol and RPBE the interface binds the guest. They span 0.17 eV, or 7% of the largest."}, "cohesion": {"method": "The cell is parted between its two materials by 13 Å of vacuum, with a dipole correction, and relaxed. The change in the work of separation is the guest's energy on the faces less that in its lowest form at the interface (Rice and Wang's measure), so a positive one strengthens it and a negative one embrittles it. This is ideal brittle parting, with no plasticity, and it matters only as far as the guest gathers there. r²SCAN relaxed 3 of the potential's forms on the faces. The two materials stay joined at the cell's second interface.", "lab_check": "This sort missed its lab check, of the sign of a guest's effect on adhesion. With the guest in the lowest form that counted on either face, r²SCAN (in some cases r²SCAN+rVV10) had the right sign in 12 of 13 cases where it lowers a measured adhesion, and in 6 of 11 where it raises one (3 of 11 before we found values on oxides' faces unsound, and stopped counting them). With the guest kept on the wire's face those were 9 of 13 and 9 of 11. Most of the measurements are loose, and a bare face can be far more reactive than a real one.", "doubts": ["Some of these results are doubtful; see the notes after them."], "with_the_guest_on_the_face_of_the_wire": {"form": "added, 1.6 Å beyond the outermost plane of the face of Rh", "r²SCAN": {"guest_to_neighbours_A": {"Rh": [2.22, 2.23, 2.23]}, "largest_move_of_the_host_A": 0.05, "guest_Bader_charge_e": -0.64, "change_in_work_function_eV": 0.24, "segregation_energy_eV": -3.71}, "change_in_work_of_separation_eV_per_guest": {"r²SCAN": -1.42, "PBEsol": -1.83, "RPBE": -1.43}, "at_this_coverage": {"r²SCAN": {"J_m2": -0.3, "percent_of_the_clean_work": -6.9}}, "agreement": "The methods agree on the sign. In r²SCAN, PBEsol and RPBE it lowers the work of this parting, which isn't the easiest. They span 0.41 eV, or 22% of the largest."}, "with_the_guest_on_the_face_of_the_other_material": {"form": "added, 1.6 Å beyond the outermost plane of the face of SiC", "r²SCAN": {"guest_to_neighbours_A": {"Si": [1.6]}, "largest_move_of_the_host_A": 0.02, "guest_Bader_charge_e": -0.89, "change_in_work_function_eV": 0.19, "segregation_energy_eV": -6.61}, "change_in_work_of_separation_eV_per_guest": {"r²SCAN": -4.32, "PBEsol": -4.73}, "at_this_coverage": {"r²SCAN": {"J_m2": -0.92, "percent_of_the_clean_work": -21.0}}}, "notes_on_the_results": {"doubts": ["In r²SCAN, PBEsol and RPBE, on the faces, the cell without the guest is magnetic, and the guest can change its moments.", "The clean Rh parts more easily within itself, so this isn't where the joint would break, and its own atoms may also gain by staying on the other face."]}}, "structure": {"about": "The lowest form at the interface, relaxed in r²SCAN, in Å, from the guest outwards. The interface is normal to z.", "cell": [[8.062, 4.654, 0.0], [-8.062, 4.654, 0.0], [0.0, 0.0, 25.422]], "atoms": "F 0.00 0.00 0.00; Si 0.11 -0.26 1.61; Rh 1.09 -2.02 -0.81; Rh 2.45 0.43 -0.81; C 1.04 1.26 2.13; Rh -1.66 -1.96 -0.81; C -1.66 -0.30 2.12; C 1.03 -1.85 2.00; Rh 1.05 2.75 -0.81; Rh -2.98 0.42 -0.80; Si 0.20 2.82 1.41; Si -2.60 1.21 1.41; Rh -0.27 -1.14 -2.97; Rh -1.62 2.73 -0.67; Rh 1.05 1.16 -2.95; Si 2.81 1.20 1.41; Si -2.50 -1.87 1.41; Rh -1.60 1.17 -2.90; Si 2.88 -1.85 1.42; Si 0.11 -3.45 1.42; C -1.65 2.80 1.96; Rh 2.39 -1.16 -2.97; Rh 3.73 -1.93 -0.78; C 3.72 -0.31 2.13; Si 1.05 1.25 4.00; Rh -0.28 -4.25 -0.79; Rh -2.96 -1.16 -2.95; Si -1.66 -0.32 4.00; C -1.65 -3.41 2.13; Si 1.04 -1.87 3.96; Rh -0.29 3.47 -2.95; Rh 1.05 -3.48 -2.99; Rh -4.31 -1.93 -0.65; C -0.76 1.24 4.59; Rh -1.62 -3.49 -3.01; Rh 3.75 1.19 -2.97; C 1.93 -0.33 4.60; C -4.35 1.25 2.13; C -0.74 -1.87 4.60; Si -1.65 2.78 3.94; C -4.34 -1.86 1.98; Rh 5.11 0.38 -0.79; Rh 1.07 -0.37 -5.15; Rh -4.31 1.18 -3.00; Rh -1.63 -0.37 -5.14; Si -5.26 -0.26 1.43; Si 3.73 -0.32 3.99; Rh -0.29 1.94 -5.14; Si -1.65 -3.42 3.99; Si 5.49 -0.26 1.43; Rh -5.64 0.38 -0.79; C 1.95 2.79 4.60; C -3.45 -0.33 4.60; Rh -0.29 -2.70 -5.18; Rh 5.11 -1.16 -2.96; Rh 2.40 1.96 -5.16; Si -4.34 1.24 3.99; C 1.93 -3.41 4.60; Si -4.33 -1.87 3.94; Rh -2.96 1.96 -5.15; Rh 2.40 -2.71 -5.16; Rh 3.75 -0.37 -5.14; Rh -5.63 -1.16 -2.98; Rh -2.97 -2.70 -5.15; C 4.62 1.24 4.59; Si -0.75 1.23 6.49; Rh -4.30 -0.37 -5.16; Si 1.93 -0.33 6.49; C 4.64 -1.87 4.59; Si -0.74 -1.88 6.49; C 0.14 -0.32 7.10; Si 1.95 2.78 6.49; C -7.03 -0.30 2.13; Si -3.44 -0.33 6.49; Rh -0.29 0.41 -7.34; Si 1.93 -3.42 6.49; C 0.16 2.77 7.10; C -2.55 1.21 7.10; Rh 1.06 -1.91 -7.35; Rh 2.40 0.41 -7.35; C 2.83 1.21 7.10; Rh -1.63 -1.91 -7.35; C -2.53 -1.88 7.10; C 2.85 -1.88 7.10; C 0.14 -3.44 7.10; Rh 1.06 2.74 -7.35; Rh -2.97 0.41 -7.34; Rh -1.63 2.74 -7.34; Si 4.62 1.23 6.49; Si -7.02 -0.31 3.99; Si 4.63 -1.88 6.49; Rh 6.44 -0.38 -5.16; Rh 3.75 -1.92 -7.34; Rh -0.29 -4.24 -7.34; C 7.30 -0.33 4.59; Rh -7.00 -0.38 -5.14; Rh -4.32 -1.92 -7.34; C -5.23 -0.32 7.10; Rh 5.09 0.41 -7.35; C 5.52 -0.32 7.10; Si 0.15 -0.34 9.01; Rh -5.66 0.41 -7.35; Si 0.15 2.76 9.01; Si -2.53 1.22 9.01; Si 2.84 1.22 9.01; Si -2.54 -1.89 9.01; Rh -0.29 -1.13 -9.55; Si 2.83 -1.89 9.01; Si 0.15 -3.44 9.01; Rh 1.05 1.19 -9.52; C 1.05 -1.89 9.50; Rh -1.63 1.19 -9.55; C -1.64 -0.34 9.63; Si 7.31 -0.34 6.49; C 1.05 1.21 9.65; Rh 2.40 -1.13 -9.55; C -1.64 2.76 9.50; Rh -2.98 -1.13 -9.55; Rh -0.29 3.52 -9.55; Rh 1.05 -3.46 -9.55; Rh -1.63 -3.46 -9.52; Rh 3.74 1.19 -9.55; C 3.73 -0.34 9.63; C -1.64 -3.44 9.65; Si -5.22 -0.34 9.01; Rh -4.32 1.19 -9.52; Si 5.53 -0.34 9.01; C -4.33 -1.89 9.50; C -4.33 1.21 9.65; Rh 5.08 -1.13 -9.55; Rh -5.67 -1.13 -9.55; Rh -0.30 0.42 11.49; Rh 2.41 0.44 11.49; Rh 1.05 -1.89 11.56; Rh -1.65 -1.88 11.49; Rh 1.05 -0.34 -11.71; Rh 1.04 2.78 11.49; Rh -2.97 0.44 11.49; Rh -0.28 1.97 -11.72; Rh -1.64 -0.35 -11.78; C -7.01 -0.34 9.63; Rh -1.64 2.76 11.56; Rh -0.30 -2.69 -11.72; Rh 2.38 1.97 -11.72; Rh 3.72 -1.88 11.49; Rh -0.28 -4.22 11.49; Rh -2.99 1.97 -11.71; Rh 2.41 -2.68 -11.72; Rh 3.74 -0.35 -11.78; Rh -2.97 -2.68 -11.72; Rh -4.33 -1.89 11.56; Rh -4.33 -0.34 -11.71; Rh 5.07 0.42 11.49; Rh -5.68 0.42 11.49; Rh 6.42 -0.34 -11.71; Rh -7.01 -0.35 -11.78"}, "run_times": ["relaxations with the learned potential PET-MAD, which propose the guest's sites, 3 runs (108 to 156 atoms): 100 to 337 s each on 16 vCPUs (AMD EPYC, Intel Xeon).", "r²SCAN relaxation, 3 runs (108 to 109 atoms): 225 to 236 s each on 8 vCPUs (AMD EPYC, Intel Xeon).", "r²SCAN single point, with a search for lower electronic states, in the DFT code, 2 runs (108 to 109 atoms): 41 to 44 s each on one H100.", "r²SCAN single point, with a search for lower electronic states, in the DFT code, 4 runs (108 to 157 atoms): 43 to 260 s each on one H200.", "PBEsol stresses of the perfect crystal, for its lattice, in the DFT code (1 atoms): 6 s on 16 vCPUs (AMD EPYC).", "PBEsol single point, with a search for lower electronic states, in the DFT code, 5 runs (108 to 157 atoms): 21 to 73 s each on one H200.", "RPBE stresses of the perfect crystal, for its lattice, in the DFT code (1 atoms): 5 s on 16 vCPUs (AMD EPYC).", "RPBE single point, with a search for lower electronic states, in the DFT code, 2 runs (108 to 157 atoms): 32 to 43 s each on one H100.", "RPBE single point, with a search for lower electronic states, in the DFT code, 4 runs (108 to 157 atoms): 23 to 70 s each on one H200.", "r²SCAN relaxation, 10 runs (156 to 157 atoms): 238 to 419 s each on 16 vCPUs (AMD EPYC, Intel Xeon).", "r²SCAN single point, with a search for lower electronic states, in the DFT code, 6 runs (156 to 157 atoms): 1,161 to 1,623 s each on 16 vCPUs (AMD EPYC, Intel Xeon).", "PBEsol single point, with a search for lower electronic states, in the DFT code, 2 runs (156 atoms): 605 to 633 s each on 16 vCPUs (AMD EPYC).", "RPBE single point, with a search for lower electronic states, in the DFT code, 2 runs (156 atoms): 479 to 576 s each on 16 vCPUs (AMD EPYC, Intel Xeon).", "r²SCAN relaxation, in which at least one calculation stopped for want of memory, 3 runs: 596 to 3,802 s each on 16 vCPUs (AMD EPYC, Intel Xeon).", "r²SCAN relaxation, 3 runs (156 to 157 atoms): 39 to 54 s each on one H200.", "r²SCAN relaxation, 2 runs (156 to 157 atoms): 930 to 1,018 s each on 32 vCPUs (AMD EPYC, Intel Xeon).", "r²SCAN single point, with a search for lower electronic states, in the DFT code (157 atoms): 1,256 s on 32 vCPUs (Intel Xeon).", "PBEsol single point, with a search for lower electronic states, in the DFT code (157 atoms): 632 s on 32 vCPUs (AMD EPYC)."]}